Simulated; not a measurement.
{"formula": "Ti6Sb2N", "space_group": "P-3m1", "property": "Mössbauer parameters", "of": {"nucleus": "121Sb"}, "method": {"name": "r²SCAN", "program": "dft", "known_error": "In our tests its isomer shifts missed 16 measured ones by 0.5 mm/s on average, and its quadrupole couplings missed 83 measured ones of various elements, three of them Sb's, by 10% in the median."}, "notes": ["The parameters are for atoms at rest. Velocities are for the γ ray of 37.13 keV. The coupling is eQVzz, for the ground level's tabulated quadrupole moment Q of −543 mb (Stone, IAEA, INDC(NDS)-0833, 2021).", "The hyperfine field rests on the calculated magnetic order, leaves out its orbital and dipolar parts, and isn't given as a value. At Sb in Pd₂MnSb it was 15% too large (Phys. Rev. C 13, OSTI 7362589).", "The isomer shift is against InSb, from the density at the nucleus by a straight line that is fitted to the measured shifts of 16 sites. In our tests that line put InSb itself at +0.47 mm/s, and not at zero. How well it ranks similar crystals hasn't been tested.", "Spin–orbit coupling is left out, which can move the gradients at and beside Sb. In our tests it moved some heavy elements' by next to nothing, and Bi's in Bi₂Se₃ by over half.", "The gradients are those of the magnetic state, whose order, uneven filling of the orbitals or slight distortion can give a site a gradient or an asymmetry that the structure's symmetry forbids."], "caution": "The crystal's structure or ground state is in some doubt; see the notes after the results.", "values": {"sites": {"Sb": {"isomer_shift_mm_per_s": 2.87, "quadrupole_coupling_mm_per_s": -0.27, "Vzz_1e21_V_per_m2": 0.61, "asymmetry": 0, "Vzz_axis": "along c", "contact_hyperfine_field_T": null}}}, "structure": {"cell": {"a": 5.873, "c": 4.814}, "sites": [["Ti", "6i", 0.1624, 0.8376, 0.2595], ["Sb", "2d", "1/3", "2/3", 0.752], ["N", "1a", 0, 0, 0]], "relaxed_in": "r²SCAN", "starting_structure": "a calculated one from the Alexandria database"}, "ground_state": {"method": "r²SCAN", "program": "dft", "energy_above_hull_meV_per_atom": 43, "magnetic_order": "ferromagnetic", "kind_of_order_is_decided_in_this_method": false}, "notes_on_the_results": {"notes": ["At Sb the calculation gives a contact hyperfine field of +1.0 T, counted as positive along the crystal's net spin moment.", "By Löwdin's projections, Sb's valence shell holds 1.51 s and 3.92 p electrons, of which the p orbital along the axis of Vzz holds 1.32 electrons, and the two across it 1.30 each on average. These counts move charge from anions to cations, so they compare only between sites with like neighbours, and to about 0.03 electron. In our tests an imbalance of under 0.2 electron followed the gradient poorly. In a few test crystals an s electron was worth about −19 mm/s of shift, and a p electron +1.", "The remaining notes are on the crystal's structure and ground state.", "The magnetic order is undecided, since the lowest states are too close to rank with confidence. DFT often gives a metal weak moments that the real one lacks, so this one's may not be real."]}, "run_times": {"this_property": ["r²SCAN single point with electric field gradients, 2 runs (9 atoms, spin-polarised): 49 s (1,440 k-points) and 76 s (3,264 k-points) on 16 vCPUs (AMD EPYC).", "r²SCAN single point (9 atoms, 750 k-points, spin-polarised): 30 s on 16 vCPUs (AMD EPYC).", "Together these used 41 vCPU-minutes."]}}